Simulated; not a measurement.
{"formula": "RbMnF3", "space_group": "Pm-3m", "property": "relaxed structure and ground state", "method": {"name": "LDA", "program": "dft", "in_general": "The crystal is relaxed with density functional theory in a plane-wave PAW code, using LDA, the local density approximation, with spin. DFT starts from a learned potential's guess (PET-MAD or PET-OMat) where that lies near the starting structure, and from the starting structure too where the guess goes far. A few collinear magnetic orders are tried wherever a moment survives, and the relaxation keeps the starting symmetry unless such an order lowers it. All this is at 0 K, for perfectly ordered crystals, without zero-point energy, spin–orbit coupling, a Hubbard U or long-range dispersion forces.", "caveats": ["Its PAW files were made for PBE, and in tests two programs' LDA formation energies typically differed by 0.01 eV per atom, and by 0.02 in oxides."]}, "structure": {"cell": {"a": 4.123}, "sites": [["Rb", "1a", 0, 0, 0], ["Mn", "1b", 0.5, 0.5, 0.5], ["F", "3c", 0, 0.5, 0.5]], "relaxed_in": "LDA", "starting_structure": "a calculated one from the Materials Project", "before_relaxation": {"space_group": "Pm-3m", "cell": {"a": 4.232}, "sites": [["Rb", "1a", 0, 0, 0], ["Mn", "1b", 0.5, 0.5, 0.5], ["F", "3c", 0, 0.5, 0.5]]}}, "values": {"volume_Å3_per_atom": 14.02, "density_g_per_cm3": 4.68, "formation_energy_eV_per_atom": -2.617, "band_gap_eV": 2.36, "least_direct_gap_eV": 2.36, "magnetic_order": "antiferromagnetic", "net_spin_moment_μB_per_formula_unit": 0.0, "largest_atomic_spin_moment_μB": 4.0}, "notes_on_the_results": {"notes": ["Relaxed RbMnF₃: space group Pm-3m, 5 atoms in the primitive cell, 14.02 Å³ per atom, 4.68 g/cm³", "Neighbours: Rb has 12 F at 2.92 Å [RbF₁₂ cuboctahedron]. Mn has 6 F at 2.06 Å [MnF₆ octahedron]. F has 2 Mn at 2.06 Å (180° apart) and 4 Rb at 2.92 Å. The shortest Rb–Mn distance is 3.57 Å.", "Formation energy: −2.617 eV per atom, from bcc Rb (space group Im-3m), α-Mn (space group I-43m) and F₂ molecules.", "Magnetism: antiferromagnetic, with no net moment. Spins are opposed in all of the Mn–Mn pairs at 4.12 Å and in none at 5.83 Å. The spins form alternating (111) layers, 2.4 Å apart. The pairs that F bridges at over 140° are Mn–F–Mn at 4.12 Å (180°), all opposed. The moments within atomic spheres, whose radii are about 0.4 of each atom's shortest bond and so grow with it, are Mn ±4.00 μB.", "This is the lowest state found from four collinear starts. On the structure relaxed from parallel spins, rougher runs with fewer k-points give the states these energies in meV per Mn, by the share of Mn–Mn pairs that are opposed: this order (all at 4.14 Å), −117; 2/3 at 4.14 Å, −82; 1/3 at 4.14 Å, −42; parallel, 0. With each relaxed and with the full k-points, this state lies 120 meV per Mn below parallel spins.", "Band gap (LDA): 2.36 eV, direct. That is in the zone of the magnetic cell, which is twice as large as the crystal's primitive cell and folds its bands."]}, "run_times": {"this_calculation": ["LDA single point, 8 runs (spin-polarised): from 2 s (5 atoms, 128 k-points) to 10 s (5 atoms, 864 k-points) on 4 vCPUs, summing to 42 s.", "LDA relaxation, 3 runs (spin-polarised): from 3 s (5 atoms, 256 k-points, 2 steps) to 14 s (10 atoms, 4×4×4 k-mesh, 4 steps) on 4 vCPUs, summing to 22 s.", "LDA single point with band energies, 3 runs (10 atoms, 7×7×7 k-mesh, spin-polarised): from 8 s (bands at 22 k-points) to 9 s (bands at 34 k-points) on 4 vCPUs (AMD EPYC), summing to 25 s.", "Together these used 5.9 vCPU-minutes."]}}